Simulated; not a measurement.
{"formula": "AgCd2AlTe4", "space_group": "I-42m", "property": "Seebeck coefficient against doping and temperature", "of": {"carriers": "holes"}, "method": {"name": "Boltzmann equation at a constant relaxation time, on r²SCAN's bands with spin–orbit coupling and without rVV10", "program": "The DFT code and BoltzTraP2 26.3.1"}, "notes": ["BoltzTraP2 interpolated the bands from 129 k-points that symmetry leaves distinct, and misses further points near the edges by about 1 meV.", "Each mass is that of one parabolic band with as many holes and the same conductivity or Seebeck coefficient.", "The values without an axis are for grains of all orientations side by side.", "While one sign of carrier conducts, the coefficient depends on how the relaxation time changes with energy, and not on its length. The second set of values has scattering in proportion to the density of states, which in doped crystals missed measurements by more, nearly always falling short, and sometimes had the wrong sign.", "The highest power factor is sought among the dopings of 10¹⁷ to 10²¹ per cm³ that give the coefficient the carriers' own sign, and leave the Fermi level within 0.5 eV of the gap.", "Doping only moves the Fermi level in the static crystal's bands, which is crude at 10²¹ per cm³. Phonon drag and polarons are left out, and whether the crystal can be so doped or so heated isn't calculated.", "The remaining notes are on the crystal's structure and ground state.", "r²SCAN+rVV10 puts Cu's and Ag's filled d levels too high, so such a compound's gap is typically 0.6 to 1.1 eV too narrow, and can close.", "With spin–orbit coupling a gap in r²SCAN+rVV10 is usually too narrow, so it needn't be nearer the real one than the gap without."], "caution": "Some of these results are doubtful; see the notes after them.", "values": {"net_doping_per_cm3": [1e+18, 1e+19, 1e+20, 1e+21], "seebeck_coefficient_microvolt_per_K": {"300 K": [466, 278, 125, 39], "600 K": [585, 389, 206, 74], "900 K": [649, 452, 261, 103]}, "seebeck_coefficient_with_scattering_by_density_of_states_microvolt_per_K": {"300 K": [367, 186, 70, 6], "600 K": [494, 300, 131, 16], "900 K": [547, 365, 180, 34]}, "seebeck_coefficient_by_axis_microvolt_per_K": {"a": {"300 K": [480, 289, 126, 37], "600 K": [588, 391, 205, 70], "900 K": [647, 450, 258, 97]}, "c": {"300 K": [444, 259, 122, 41], "600 K": [580, 384, 207, 81], "900 K": [652, 455, 266, 113]}}, "conductivity_over_relaxation_time_1e18_per_ohm_m_s": {"300 K": [0.045, 0.44, 4.1, 32], "600 K": [0.04, 0.4, 3.8, 30], "900 K": [0.035, 0.35, 3.4, 27]}, "conductivity_over_relaxation_time_by_axis_1e18_per_ohm_m_s": {"a": {"300 K": [0.041, 0.41, 4.1, 30], "600 K": [0.039, 0.39, 3.8, 28], "900 K": [0.034, 0.34, 3.3, 25]}, "c": {"300 K": [0.054, 0.51, 4.2, 34], "600 K": [0.043, 0.43, 4.0, 33], "900 K": [0.038, 0.38, 3.6, 30]}}, "undoped_seebeck_coefficient_microvolt_per_K": {"900 K": -479}, "undoped_seebeck_coefficient_with_scattering_by_density_of_states_microvolt_per_K": {"900 K": -697}, "undoped_seebeck_coefficient_by_axis_microvolt_per_K": {"a": {"900 K": -490}, "c": {"900 K": -457}}, "undoped_conductivity_over_relaxation_time_1e18_per_ohm_m_s": {"900 K": 0.0019}, "undoped_conductivity_over_relaxation_time_by_axis_1e18_per_ohm_m_s": {"a": {"900 K": 0.0019}, "c": {"900 K": 0.0019}}, "undoped_carriers_of_each_sign_per_cm3": {"900 K": 9000000000000000.0}, "fermi_level_below_the_valence_band_top_eV": {"300 K": [-0.07, 0.0, 0.09, 0.31], "600 K": [-0.21, -0.09, 0.05, 0.29], "900 K": [-0.37, -0.19, 0.0, 0.26]}, "conductivity_mass_in_electron_masses": {"300 K": [0.62, 0.64, 0.68, 0.89], "600 K": [0.7, 0.71, 0.73, 0.95], "900 K": [0.8, 0.8, 0.82, 1.1]}, "seebeck_mass_in_electron_masses": {"300 K": [0.81, 0.85, 1.0, 1.3], "600 K": [1.0, 1.0, 1.1, 1.3], "900 K": [1.1, 1.1, 1.1, 1.2]}, "highest_power_factor_over_relaxation_time_1e10_W_per_m_K2_s": {"300 K": 6.5, "600 K": 19, "900 K": 32}, "doping_at_that_power_factor_per_cm3": {"300 K": 1e+20, "600 K": 3e+20, "900 K": 5e+20}, "seebeck_coefficient_at_that_power_factor_microvolt_per_K": {"300 K": 108, "600 K": 128, "900 K": 149}, "gap_of_these_bands_eV": 1.25}, "structure": {"cell": {"a": 6.43, "c": 12.526}, "sites": [["Ag", "2a", 0, 0, 0], ["Cd", "4d", 0, 0.5, 0.25], ["Al", "2b", 0, 0, 0.5], ["Te", "8i", 0.2391, 0.2391, 0.3825]], "relaxed_in": "r²SCAN+rVV10", "starting_structure": "a calculated one, made by putting other elements into a structure from the Materials Project or the Crystallography Open Database and relaxing it with the learned potential PET-OMat"}, "ground_state": {"method": "r²SCAN+rVV10", "program": "dft", "energy_above_hull_meV_per_atom": 1, "magnetic_order": "none"}, "notes_on_the_results": {"notes": ["The bands have a gap of 1.25 eV, against a gap of 1.45 eV without spin–orbit coupling.", "Within 0.3 eV of their top, the valence bands have maxima at Γ (one valley) and at Γ (one valley, 0.06 eV lower).", "At 900 K and light doping, the undoped crystal's own electrons and holes shrink the second set's values, which then hang on the gap.", "The undoped values hang on the gap, and the coefficient above all on the assumption that electrons and holes have the same relaxation time. At 900 K they hold only for a perfect crystal, since a real one's defects can outnumber so few carriers. At 300 and 600 K the gap is too wide for the sums to give them."], "on_the_method": {"known_error": "In our only tests with gaps over 1 eV in r²SCAN, on three oxides and TiCoSb, whose gaps reach 2.2 eV, it fell short of all 14 measured coefficients, typically by a third."}}, "run_times": {"this_property": ["r²SCAN single point, 2 runs (8 atoms): 5 s (32 k-points) and 8 s (147 k-points) on 4 vCPUs.", "r²SCAN single point with band energies, 2 runs (8 atoms, 32 k-points): 6 s (bands at 3 k-points) and 9 s (bands at 39 k-points) on 4 vCPUs.", "r²SCAN+SOC single point with band energies, 4 runs (8 atoms, 32 k-points): from 14 s (bands at 17 k-points) to 31 s (bands at 66 k-points) on 16 vCPUs (AMD EPYC), summing to 94 s.", "BoltzTraP2, band interpolation and Boltzmann transport (8 atoms, 12 bands, 129 irreducible k-points): 6 s on 4 vCPUs (AMD EPYC).", "BoltzTraP2, band interpolation and search for valleys (8 atoms, 12 bands, 129 irreducible k-points): 5 s on 4 vCPUs (AMD EPYC).", "Together these used 28 vCPU-minutes."]}}